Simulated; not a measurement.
{"formula": "TaCo3", "space_group": "Pm-3m", "property": "pair of antisites", "of": {"defect": "Co and Ta on each other's sites", "charge": 0}, "method": {"name": "r²SCAN supercell, relaxed in a fixed cell", "program": "dft", "known_error": "It wasn't checked against measurement; in our tests larger cells changed it by up to 0.52 eV, and may change it by more where the two atoms aren't neighbours or leave their sites."}, "notes": ["The values leave out spin–orbit coupling.", "The remaining notes are on the crystal's structure and ground state.", "A real form can lie above another if it is made at high pressure or temperature. DFT can also misrank two forms, as r²SCAN puts rutile above anatase, and hcp Co above bcc.", "r²SCAN puts the magnetic metals Cr, Fe and Co too low in energy beside many of their compounds, so one that has been made can seem unstable, most of all where that element is among its competing phases.", "r²SCAN can give a metal moments that are too large, or that the real one lacks, and can choose the wrong order."], "caution": "The crystal's structure or ground state is in some doubt; see the notes after the results.", "structure": {"cell": {"a": 3.619}, "sites": [["Ta", "1a", 0, 0, 0], ["Co", "3c", 0, 0.5, 0.5]], "relaxed_in": "r²SCAN", "starting_structure": "a measured one from the Crystallography Open Database"}, "values": {"energy_to_exchange_two_nearby_atoms_eV": null}, "ground_state": {"method": "r²SCAN", "program": "dft", "energy_above_hull_meV_per_atom": 28, "magnetic_order": "ferromagnetic"}, "notes_on_the_results": {"notes": ["Its energy isn't settled. It changes the moments of atoms over 5.1 Å away by up to 0.4 μB, so the supercell has left the crystal's magnetic state. In a supercell of 64 atoms that repeats every 10.2 Å, the calculation gave 1.60 eV for the exchange of Co–Ta (2.56 Å). The cell's net moment changed by +1.63 μB. A lone swap's energy in this crystal may be very different, so nothing here counts as a value. A learned potential (PET-OMat) gave DFT its first guess.", "The remaining notes are on the crystal's structure and ground state.", "Another structure of this formula, a measured one (COD 1538487) in space group R-3m, lies 7 meV per atom below the crystal."]}, "run_times": {"this_property": ["The learned potential PET-OMat, relaxations of a supercell with an antisite pair (64 atoms, 1 defect position): 19 s on 16 vCPUs (Intel Xeon).", "r²SCAN relaxation in a fixed cell, 2 runs (64 atoms, 3×3×3 k-mesh, spin-polarised, 5 steps): 2.4 to 2.6 min each on 16 vCPUs (AMD EPYC).", "r²SCAN single point, 4 runs (64 atoms, spin-polarised): from 82 s (3×3×3 k-mesh) to 6.9 min (6×6×6 k-mesh) on 16 vCPUs (AMD EPYC), summing to 12 min.", "r²SCAN single point, 2 runs (4 atoms, spin-polarised): 5 s (432 k-points) and 9 s (3,456 k-points) on 4 vCPUs (AMD EPYC).", "Together these used 4.5 vCPU-hours.", "Its runs, timed or not, include those on the perfect crystal."]}}